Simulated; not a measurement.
{"material": "amorphous Si₈Se₇₈Te₁₄", "family": "infrared chalcogenide glasses", "design": {"base": "Se", "second": "Si", "second_percent": 8, "third": "Te", "third_percent": 14, "fourth": null, "fourth_percent": 0}, "nominal_atomic_percent": {"Se": 78.0, "Si": 8.0, "Te": 14.0}, "method": "A learned potential (a NEP) cooled 6 melts of about 100 atoms (starting temperature 1200 K) at 0.7 K/ps, under 0.3 GPa, and another, PET-MAD, annealed them. r²SCAN+rVV10 then relaxed each glass's atoms and volume at 0 K. The melts were cooled under a load, which was chosen to bring six trial glasses near their measured densities. So fast a quench leaves more disorder than a real glass has, and the composition may really crystallise or unmix. VASP then calculated the cells in r²SCAN+rVV10 at one k-point, without spin. A learned potential proposes how the ions follow a strain or a field, and directions in which it slides are pinned. That can leave one cell's modulus a fifth too high. The moduli are Voigt's averages, an upper bound. Neighbours are counted within 0.4 Å of the sum of their covalent radii but not across four-membered rings, and their means are over the atoms. The mean bond length averages each kind of bond's median. The formation energy is from the elements' crystals and molecules, with no correction. The electrons' responses are plain r²SCAN's. The spectrum is of independent electrons on a finer mesh, with the empty bands raised by HSE06's shift. Tauc's line is fitted where α is 100,000 to 400,000 per cm. The index is at 1550 nm, from that spectrum alone. The index leaves out the defects' absorption, below the Tauc gap or under 0.25 eV in r²SCAN. A nearly gapless cell's index can be a fifth from the others'.", "check_against_measurements": {"summary": "Against measurements on chalcogenide films and glasses, this method's mean error, and its root-mean-square error in a change, were: density 3% low and 4% (32 cases, and 1 with no value); Young's modulus 14% low and 20% (32 cases); index 7% high and 11% (18 cases); dielectric constant κ 4% high and 24% (8 cases, and 2 with no value); Tauc gap 22% low and 29% (27 cases). Over amorphous materials of all sorts, they were 1% high and 2% for 50 bond lengths, and 1% high and 13% for 53 coordination numbers. Between like materials the Tauc gap did no better than predicting no change. There were too few cases to judge dielectric constant κ. No formation energy or thermal conductivity was compared.", "properties": {"density": {"bar": "met", "least_change_taken_as_resolved": "10%"}, "Young's modulus": {"bar": "missed, with an error in a change of 20%, against a bar of 13% and 44% for predicting no change", "least_change_taken_as_resolved": "22%"}, "refractive index": {"bar": "missed, with an error in a change of 11%, against a bar of 3.5% and 22% for predicting no change", "least_change_taken_as_resolved": "13%"}, "mean bond length": {"bar": "missed, with an error in a change of 2.7% among films, against a bar of 2% and 22% for predicting no change", "least_change_taken_as_resolved": "4%"}, "mean coordination number": {"bar": "missed, with an error in a change of 13% (15% among films), against a bar of 10% and 69% for predicting no change", "least_change_taken_as_resolved": "17%"}}, "failed": {"Tauc gap, between like materials": "an error in a change of 29%, against a bar of 9% and 24% for predicting no change"}}, "remarks": ["Tauc's line is fitted to the cells' mean r²SCAN spectrum of independent electrons, raised by that much, where α is 100,000 to 400,000 cm⁻¹."], "density_g_per_cm3": {"mean": 4.246, "standard_error": 0.034, "cells": 6}, "youngs_modulus_gpa": {"mean": 12.45, "standard_error": 0.668, "cells": 5}, "refractive_index": {"mean": 2.816, "standard_error": 0.043, "cells": 4}, "static_dielectric_constant": {"mean": 11.239, "standard_error": 1.369, "cells": 3}, "tauc_gap_ev": {"mean": 1.184, "standard_error": 0.039, "cells": 4}, "mean_coordination": {"mean": 2.183, "standard_error": 0.01, "cells": 6}, "mean_bond_length_angstrom": {"mean": 2.401, "standard_error": 0.004, "cells": 6}, "formation_energy_ev_per_atom": {"mean": -0.019, "standard_error": 0.003, "cells": 6}, "neighbours": {"Se": {"Se": {"number": 1.235, "median_distance_angstrom": 2.362}, "Si": {"number": 0.408, "median_distance_angstrom": 2.291}, "Te": {"number": 0.359, "median_distance_angstrom": 2.579}}, "Si": {"Se": {"number": 3.979, "median_distance_angstrom": 2.291}, "Te": {"number": 0.021, "median_distance_angstrom": 2.568}}, "Te": {"Se": {"number": 2.0, "median_distance_angstrom": 2.579}, "Te": {"number": 0.143, "median_distance_angstrom": 2.769}}}, "spectrum": {"note": "Near and below the gap it includes the defect states that so fast a quench leaves.", "photon_energy_ev": [0.2, 0.7, 1.2, 1.7, 2.2, 2.7, 3.2, 3.7, 4.2], "epsilon_2": [0.0, 2.054, 0.285, 1.738, 4.98, 6.956, 7.996, 8.153, 7.454]}, "notes_on_the_results": {"remarks": ["Cell 3 gave no response to a field. Its gap in r²SCAN is under 0.25 eV, which is too narrow for a finite field.", "Cell 4 gave no elastic constants. They came out unstable, which this method's noise can cause.", "HSE06's highest filled and lowest empty levels at Γ, which may be a defect's, lie 1.40, 1.49, 0.16, 1.53 eV apart in the cells. It puts the six levels on each side of the gap 0.50 eV further apart, on average, than r²SCAN does.", "The cells' own indices are 2.789, 2.892, 2.875, 2.702, and those cells' mean density is 4.295 g/cm³."]}, "run_times": ["melt and quench on a learned NEP in LAMMPS, and an anneal on PET-MAD-S 1.6, 6 runs (100 atoms): 702 to 787 s each on 4 vCPUs (Intel Xeon).", "r²SCAN+rVV10 relaxation in VASP, 6 runs (100 atoms): 782 to 2,521 s each on 16 vCPUs (AMD EPYC, Intel Xeon).", "r²SCAN response to a field in VASP, 3 runs (100 atoms): 1,576 to 1,859 s each on 16 vCPUs (AMD EPYC, Intel Xeon).", "r²SCAN+rVV10 force constants in VASP, 3 runs (100 atoms): 444 to 662 s each on 16 vCPUs (Intel Xeon).", "r²SCAN+rVV10 elastic constants in VASP, 5 runs (100 atoms): 846 to 1,295 s each on 16 vCPUs (AMD EPYC, Intel Xeon).", "HSE06 levels in VASP, 4 runs (100 atoms): 185 to 1,185 s each on 16 vCPUs (AMD EPYC, Intel Xeon).", "r²SCAN optical spectrum in VASP, 4 runs (100 atoms): 436 to 627 s each on 16 vCPUs (AMD EPYC, Intel Xeon).", "r²SCAN response to a field in VASP, with no result: 81 s on 16 vCPUs (Intel Xeon).", "r²SCAN+rVV10 elastic constants in VASP, with no result: 908 s on 16 vCPUs (AMD EPYC)."]}